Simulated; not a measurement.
{"formula": "Pd3Ge", "space_group": "Cmcm", "property": "plasma frequency and Fermi velocity", "method": {"name": "r²SCAN", "program": "The DFT code and BoltzTraP2 26.3.1", "known_error": "In our tests on 28 metals, its plasma frequencies missed the measured ones by 13% in the median and were mostly too high, most of all in the magnets Fe and FeSn, at 1.7 and 2.6 times the measured."}, "notes": ["BoltzTraP2 interpolated the bands from 770 irreducible k-points. The sums over the Fermi surface are at 300 K, without spin–orbit coupling. The plasma frequency is Drude's, unscreened. All electrons are taken to have one mean free path λ, which isn't calculated. Correlations that make electrons heavier are left out."], "caution": "The crystal's structure or ground state is in some doubt; see the notes after the results.", "structure": {"cell": {"a": 3.026, "b": 10.401, "c": 7.607}, "sites": [["Pd", "4c", 0, 0.0452, 0.25], ["Pd", "8f", 0, 0.3662, 0.0523], ["Ge", "4c", 0, 0.7386, 0.25]], "relaxed_in": "r²SCAN", "starting_structure": "a calculated one from the Alexandria database"}, "values": {"plasma_frequency_eV": 5.43, "rms_fermi_velocity_1e5_m_per_s": 6.11, "resistivity_times_mean_free_path_1e-16_ohm_m2": 11.0, "lowest_plasma_frequency_eV": 4.87, "highest_plasma_frequency_eV": 5.8, "resistivity_times_mean_free_path_along_best_axis_1e-16_ohm_m2": 8.94, "resistivity_times_mean_free_path_along_worst_axis_1e-16_ohm_m2": 14.3}, "ground_state": {"method": "r²SCAN", "program": "dft", "energy_above_hull_meV_per_atom": 33, "magnetic_order": "none"}, "notes_on_the_results": {"notes": ["The plasma frequency is 5.80 eV along a, 5.58 along c and 4.87 along b, with a root mean square of 5.43. On their own k-mesh, these sums have 0.45 states per eV and atom at the Fermi level.", "The resistivity times λ is 8.94 × 10⁻¹⁶ Ω m² along a, 11.1 along c and 14.3 along b, with a harmonic mean of 11.0.", "The remaining notes are on the crystal's structure and ground state.", "The crystal lies 33 meV per atom above another structure of this formula, one built by analogy with a form of Pd₃Si, in space group Pnma."]}, "run_times": {"this_property": ["r²SCAN single point with band energies (8 atoms, 432 k-points, bands at 120 k-points): 21 s on 4 vCPUs (AMD EPYC).", "r²SCAN single point with band energies, 4 runs (8 atoms, 432 k-points): from 12 s to 15 s (both of those: bands at 320 k-points) on 16 vCPUs (AMD EPYC), summing to 56 s.", "BoltzTraP2, band interpolation and Boltzmann transport, 3 runs (8 atoms, 7 bands): from 9 s (306 irreducible k-points) to 11 s (770 irreducible k-points) on 4 vCPUs (Intel Xeon), summing to 31 s.", "Together these used 18 vCPU-minutes."]}}